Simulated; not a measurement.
{"formula": "Y3PtAu2", "space_group": "P4/mmm", "property": "optical response and colour of a metal", "method": {"name": "r²SCAN", "program": "dft", "known_error": "In our tests on 21 metals, its reflectance near 633 nm missed the measured one by 4 percentage points in the median, but by 19 to 28 in copper, TiN and AuAl₂, and in an earlier test by 38 in VN."}, "notes": ["The spectrum is that of independent particles, without local fields or spin–orbit coupling. The free electrons' damping isn't calculated, but taken as 0.1 eV. The transitions between bands are smeared by 0.1 eV, and their lifetimes, which would smooth peaks and dips, are left out.", "A reflectance is a flat surface's at normal incidence, and the colour is that of its mirror reflection in daylight. They and ε are means over polarisations. The film is free-standing and has that mean ε, and the sunlight is AM1.5G. The sphere is far smaller than the wavelength, and a value for a range is a mean over photon energy. The dip is the lowest clear local minimum from 390 to 750 nm, and its place is only rough.", "r²SCAN puts the filled d bands of Au too high, so any transitions from them begin too low, in a true metal by some tenths of an eV.", "The lowest plasmon is taken as the first energy at which ε₁ rises through zero with an ε₂ under 2, or under 5 if that zero is sharp. The strongest peak of energy loss can lie far higher. Over 8 eV ε₁ often grazes zero, so the plasmon can be many eV wide, and another zero could have counted. Its energy hasn't been tested against measurement."], "values": {"unscreened_plasma_energy_of_free_electrons_eV": 5.53, "least_unscreened_plasma_energy_over_polarisations_eV": 5.13, "polarisation_of_plasmon_and_onset": "across c", "lowest_plasmon_eV": 12.02, "interband_onset_eV": null, "reflectance_percent": {"450 nm": 30, "550 nm": 34, "633 nm": 56, "650 nm": 61}, "permittivity_at_633_nm": {"ε1": -4.1, "ε2": 4.7}, "dip_in_reflectance": {"wavelength_nm": 390, "reflectance_percent": 28}, "interband_ε2": {"0.5 eV": 60, "0.75 eV": 30, "1 eV": 17, "1.25 eV": 11, "1.5 eV": 6.7, "2 eV": 4.3, "3 eV": 6.2, "5 eV": 9.3}, "plasmonic_quality_−ε1/ε2_at_633_nm": 0.88, "colour_CIELAB": {"L*": 67, "a*": 12, "b*": 10, "C*": 16}, "sunlight_absorbed_by_an_opaque_piece_percent": 37, "daylight_through_a_10_nm_film_percent": 57, "width_of_hyperbolic_range_eV": 0.0, "absorption_of_a_small_sphere_in_water_um2_per_um3": {"400 to 700 nm": 31, "700 to 1350 nm": 6.0}, "mean_interband_ε2_from_800_to_2500_nm": 21}, "structure": {"cell": {"a": 3.545, "c": 10.692}, "sites": [["Y", "1a", 0, 0, 0], ["Y", "2g", 0, 0, 0.3412], ["Pt", "1d", 0.5, 0.5, 0.5], ["Au", "2h", 0.5, 0.5, 0.1686]], "relaxed_in": "r²SCAN", "starting_structure": "a calculated one from the Alexandria database"}, "ground_state": {"method": "r²SCAN", "program": "dft", "energy_above_hull_meV_per_atom": 58, "magnetic_order": "none"}, "notes_on_the_results": {"notes": ["The free electrons' plasma energy is 5.53 eV (5.7 across c and 5.1 along c). The plasmon is given for light polarised across c, where the crystal conducts best. That polarisation's ε₁ first rises through zero at 2.35 eV, but with an ε₂ of 5.8 that is too damped to count as a plasmon. The lowest zero that is sharp, or has little loss, is the plasmon at 12.02 eV.", "Up to 8 eV, the mean ε₂ of the transitions between bands has a local peak of 9.5 at 4.8 eV. For light polarised across c, the ε₂ of the transitions between bands is already over 1 at 0.3 eV, the lowest energy that is looked at, so no onset is given. A clear window, in which it stays under 1 just above the plasmon, is looked for only where the plasmon lies under 5 eV.", "At 633 nm, depending on the polarisation, it reflects 57% across c and 54% along c, a contrast of 3 points.", "Between 0.5 and 5 eV, a small sphere of it in water absorbs with its most prominent peak at 2.00 eV, where its cross-section for each volume is 46 μm² per μm³ and ε is −3.0 + 4.5i for the polarisation that absorbs most. The sphere's plasmon needs ε₁ near −3.5 and a small ε₂.", "From 5.20 eV to 5.38 eV, ε₁ is negative for one polarisation and positive for another, and that is the widest of several such stretches. But to count as hyperbolic it has to be larger in size than ε₂ in both, and no such range is 0.05 eV wide. Within that stretch it comes nearest at 5.26 eV, where ε is 0.55 + 8.6i across c and −0.71 + 9.9i along c."]}, "run_times": {"this_property": ["r²SCAN single point with independent-particle optics (6 atoms, 432 k-points, 106 bands, k·p interpolation between the k-points): 74 s on 4 vCPUs (AMD EPYC)."]}}